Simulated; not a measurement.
{"formula": "AgS3Br", "space_group": "P-1", "property": "spin–orbit splittings at the band edges", "method": {"name": "r²SCAN with spin–orbit coupling", "program": "dft", "known_error": "In our tests on 11 semiconductors with no atom heavier than tellurium, r²SCAN's split-off energies were typically 5% under the measured ones (in Carrier and Wei, arXiv:cond-mat/0403409), while its gaps are usually too narrow, and its spin splittings have had only one test against measurement (Sakano et al., arXiv:1205.3005)."}, "notes": ["The bands, and so the gap, were made self-consistent with spin–orbit coupling, with no atom moved.", "The crystal has an inversion, which with time reversal keeps every level twofold, so no band's spins are split.", "Coordinates of k are in the reciprocal axes of the conventional cell.", "The remaining notes are on the crystal's structure and ground state.", "r²SCAN+rVV10 puts Cu's and Ag's filled d levels too high, so such a compound's gap is typically 0.6 to 1.1 eV too narrow, and can close."], "caution": "The crystal's structure or ground state is in some doubt; see the notes after the results.", "values": {"r²SCAN_gap_without_the_coupling_eV": 1.72, "r²SCAN_gap_with_the_coupling_eV": 1.72, "valence_top_at": "near k = (0.4, 0.52, −0.56)", "conduction_bottom_at": "Γ", "valence_spin_splitting_meV": 0, "valence_spin_splitting_coefficient_α_eV_Å": 0, "conduction_spin_splitting_meV": 0, "conduction_spin_splitting_coefficient_α_eV_Å": 0}, "structure": {"cell": {"a": 4.39, "b": 4.371, "c": 13.678, "alpha": 91.93, "beta": 102.58, "gamma": 85.82}, "sites": [["Ag", "2i", 0.2301, 0.2267, -0.0007], ["S", "2i", 0.0784, 0.8788, 0.7049], ["S", "2i", 0.2812, 0.389, 0.3606], ["S", "2i", 0.3331, 0.9135, 0.5952], ["Br", "2i", 0.354, 0.7333, 0.1234]], "relaxed_in": "r²SCAN+rVV10", "starting_structure": "a calculated one from the Alexandria database"}, "ground_state": {"method": "r²SCAN+rVV10", "program": "dft", "energy_above_hull_meV_per_atom": 56, "magnetic_order": "none"}, "notes_on_the_results": {"notes": ["Without the coupling, neither edge is a threefold level that lies clear of the other bands, so no split-off energy is given.", "The remaining notes are on the crystal's structure and ground state.", "The crystal's relaxation moved far from the starting structure."]}, "run_times": {"this_property": ["r²SCAN single point (10 atoms, 48 k-points): 12 s on 4 vCPUs (Intel Xeon).", "r²SCAN single point (10 atoms, 168 k-points): 8 s on 16 vCPUs (Intel Xeon).", "r²SCAN single point with band energies (10 atoms, 48 k-points, bands at 135 k-points): 9 s on 16 vCPUs (Intel Xeon).", "r²SCAN single point with band energies, 2 runs (10 atoms, 48 k-points): 12 s (bands at 15 k-points) and 13 s (bands at 22 k-points) on 4 vCPUs (Intel Xeon).", "r²SCAN+SOC single point with band energies (10 atoms, 48 k-points, with a search for the band edges over many further k-points): 16 s on 16 vCPUs (Intel Xeon).", "Together these used 11 vCPU-minutes."]}}